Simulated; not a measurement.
{"formula": "AlGeS", "space_group": "R-3m", "property": "phonon spectrum", "method": {"name": "harmonic phonons by finite displacements in r²SCAN+rVV10", "program": "The DFT code for the forces and phonopy 4.13 for the interpolation, with our own scripts for the force constants and sums", "known_error": "In our tests of r²SCAN on insulators without moments, the highest optical frequency at Γ, without any longitudinal shift, was typically 1.3% from the measured one (91 crystals) and the entropy at 298 K 1.2% (62), with nine in ten within about 6 and 4%, but one soft polar mode was 30% too low."}, "notes": ["The force constants are from frozen waves at 4 distinct wavevectors, on a superlattice that is at least 7 Å across.", "The LO–TO splitting is from Born charges and ε∞ found by perturbation theory with r²SCAN.", "The sums over the modes are given whether or not the crystal survives to each temperature, and leave out anharmonicity and thermal expansion.", "An instability between the calculated wavevectors could be missed, as could a weak one to a uniform strain.", "The Debye temperature is that of a Debye spectrum with the same mean frequency, and can lie far from the usual one, which rests on the sound waves.", "The dispersion's lines are in the reciprocal axes of the conventional cell, and run from Γ up to the wave that doubles the primitive cell. A point with * is interpolated, which is least sure for the lowest branches, and can make a real mode imaginary. At ζ = 0 the longitudinal modes have their shift for that direction. On a superlattice under 10 Å across, a low mode with * can be off by half or more, as one was in our test of HfVGe.", "Wavevectors q are in the reciprocal axes of the conventional cell."], "caution": "Some of these results are doubtful; see the notes after them.", "values": {"has_imaginary_modes": false, "highest_frequency_cm-1": 439, "optical_frequencies_at_gamma_cm-1": [77, 77, 77, 77, 152, 207, 284, 310, 310, 343, 343, 344, 344, 412, 439], "frequencies_at_zone_boundary_cm-1": {"q = (0, 0, 3/2)": [21, 21, 38, 70, 70, 81, 81, 139, 217, 282, 310, 310, 343, 343, 343, 343, 438, 439], "q = (0, 1/2, 1)": [61, 80, 101, 145, 154, 166, 177, 250, 259, 296, 301, 305, 318, 322, 359, 381, 406, 409], "q = (1/2, 0, 1/2)": [62, 77, 99, 148, 151, 164, 181, 252, 256, 298, 300, 305, 319, 321, 363, 375, 403, 417]}, "dispersion_cm-1": {"(ζ, 0, 0)": {"ζ = 0": [0, 0, 0, 77, 77, 77, 77, 152, 207, 284, 310, 310, 343, 344, 344, 394, 412, 439], "ζ = 3/8*": [57, 75, 94, 139, 142, 153, 192, 226, 259, 283, 303, 306, 321, 326, 367, 378, 403, 416], "ζ = 3/4*": [47, 64, 76, 111, 123, 142, 180, 194, 223, 272, 308, 309, 331, 333, 370, 391, 407, 412], "ζ = 9/8*": [31, 40, 53, 84, 94, 111, 126, 152, 212, 276, 310, 311, 339, 341, 360, 381, 418, 426], "ζ = 3/2": [61, 80, 101, 145, 154, 166, 177, 250, 259, 296, 301, 305, 318, 322, 359, 381, 406, 409]}, "(ζ, ζ, 0)": {"ζ = 0": [0, 0, 0, 77, 77, 77, 77, 152, 207, 284, 310, 310, 343, 344, 344, 394, 412, 439], "ζ = 1/6*": [54, 71, 79, 134, 141, 151, 180, 196, 232, 272, 306, 309, 330, 336, 372, 388, 405, 405], "ζ = 1/4*": [75, 86, 87, 147, 155, 203, 204, 230, 248, 282, 295, 311, 333, 339, 364, 370, 396, 399], "ζ = 1/3*": [87, 89, 90, 133, 165, 228, 229, 246, 248, 285, 285, 313, 343, 346, 351, 352, 393, 393], "ζ = 1/2": [61, 80, 101, 145, 154, 166, 177, 250, 259, 296, 301, 305, 318, 322, 359, 381, 406, 409]}, "(0, 0, ζ)": {"ζ = 0": [0, 0, 0, 77, 77, 77, 77, 152, 210, 284, 310, 310, 343, 343, 344, 344, 438, 439], "ζ = 3/8*": [8, 8, 14, 75, 75, 79, 79, 150, 211, 283, 310, 310, 343, 343, 344, 344, 438, 439], "ζ = 3/4*": [15, 15, 26, 73, 73, 80, 80, 146, 214, 283, 310, 310, 343, 343, 344, 344, 438, 439], "ζ = 9/8*": [20, 20, 35, 71, 71, 80, 80, 141, 216, 283, 310, 310, 343, 343, 344, 344, 438, 439], "ζ = 3/2": [21, 21, 38, 70, 70, 81, 81, 139, 217, 282, 310, 310, 343, 343, 343, 343, 438, 439]}}, "density_of_states": {"bin_width_cm-1": 25, "percent_of_modes": [0, 2, 6, 10, 2, 7, 6, 5, 4, 5, 4, 6, 11, 10, 7, 7, 8, 0]}, "mean_frequency_cm-1": 244, "mean_frequency_by_element_cm-1": {"Al": 293, "Ge": 203, "S": 236}, "debye_temperature_of_the_mean_frequency_K": 468, "widest_gap_cm-1": 6, "branch_groups": [{"branches": 9, "range_cm-1": [0, 264], "kinetic_energy_percent": {"S": 40, "Ge": 36, "Al": 24}}, {"branches": 9, "range_cm-1": [270, 439], "kinetic_energy_percent": {"Al": 43, "Ge": 31, "S": 26}}], "zero_point_energy_meV_per_atom": 45.4, "vibrational_free_energy_meV_per_atom": {"50 K": 45, "100 K": 42, "200 K": 29, "298 K": 6, "600 K": -105, "1000 K": -310}, "vibrational_entropy_J_per_K_mol_atoms": {"50 K": 2.6, "100 K": 7.8, "200 K": 18.3, "298 K": 26.5, "600 K": 42.7, "1000 K": 55.2}, "isochoric_heat_capacity_J_per_K_mol_atoms": {"50 K": 4.7, "100 K": 11.1, "200 K": 18.9, "298 K": 21.8, "600 K": 24.1, "1000 K": 24.6}, "isochoric_specific_heat_at_298_K_J_per_g_K": 0.497, "mean_on_site_force_constant_N_per_m": {"Al": 158, "Ge": 230, "S": 124}, "rms_displacement_along_one_axis_at_298_K_Å": {"Al": 0.103, "Ge": 0.108, "S": 0.104}, "rms_displacement_along_one_axis_at_0_K_Å": {"Al": 0.054, "Ge": 0.044, "S": 0.054}, "rms_displacement_by_axis_at_298_K_Å": {"Al": {"c": 0.109, "perpendicular to c": 0.1}, "Ge": {"c": 0.104, "perpendicular to c": 0.11}, "S": {"c": 0.119, "perpendicular to c": 0.095}}}, "structure": {"cell": {"a": 3.754, "c": 32.632}, "sites": [["Al", "6c", 0, 0, 0.2442], ["Ge", "6c", 0, 0, 0.3188], ["S", "6c", 0, 0, 0.1177]], "relaxed_in": "r²SCAN+rVV10", "starting_structure": "a calculated one from the Alexandria database"}, "ground_state": {"method": "r²SCAN+rVV10", "program": "dft", "energy_above_hull_meV_per_atom": 66, "magnetic_order": "none"}, "notes_on_the_results": {"notes": ["The optical frequencies at Γ are without the shift of the longitudinal modes, which takes none above the highest.", "The zone's boundary is listed only where a wave doubles the cell. The softest mode there has 64% of its kinetic energy on Ge, 19% on S and 17% on Al, and moves the atoms mostly perpendicular to c. Ge moves furthest.", "The displacements are rough, since they rest on long waves that slide layers, chains or molecules past one another.", "The remaining notes are on the crystal's structure and ground state.", "At its size, the gap in r²SCAN+rVV10 is typically 20 to 40% too narrow, by our tests, and can be under half the real one."]}, "run_times": {"this_property": ["r²SCAN+rVV10 single point (6 atoms, 512 k-points): 10 s on 4 vCPUs (AMD EPYC).", "r²SCAN+rVV10 single point, 22 runs: from 10 s (6 atoms, 512 k-points) to 18 s (12 atoms, 256 k-points) on 16 vCPUs, summing to 5.2 min.", "r²SCAN DFPT permittivity and Born charges with their ground state (6 atoms, 169 k-points, 675-point k-mesh for the density and further k-points of its own for the field's response): 36 s on 16 vCPUs (AMD EPYC).", "phonopy, phonon spectrum and thermal properties from given force constants (6 atoms): 2 s on 4 vCPUs (AMD EPYC).", "phonopy, phonon density of states from given force constants (6 atoms): 1 s on 4 vCPUs (AMD EPYC).", "phonopy, phonon dispersion from given force constants (6 atoms): 1 s on 4 vCPUs (AMD EPYC).", "Together these used 93 vCPU-minutes."]}}